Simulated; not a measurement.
{"formula": "Ba4PdIn", "space_group": "C2/c", "property": "plasma frequency and Fermi velocity", "method": {"name": "r²SCAN", "program": "The DFT code and BoltzTraP2 26.3.1", "known_error": "In our tests on 28 metals, its plasma frequencies missed the measured ones by 13% in the median and were mostly too high, most of all in the magnets Fe and FeSn, at 1.7 and 2.6 times the measured."}, "notes": ["BoltzTraP2 interpolated the bands from 295 irreducible k-points. The sums over the Fermi surface are at 300 K, without spin–orbit coupling. The plasma frequency is Drude's, unscreened. All electrons are taken to have one mean free path λ, which isn't calculated. Correlations that make electrons heavier are left out.", "These are the figures of the magnetic order that is given, and can change much with that order."], "caution": "The crystal's structure or ground state is in some doubt; see the notes after the results.", "values": {"plasma_frequency_eV": 1.44, "rms_fermi_velocity_1e5_m_per_s": 2.36, "resistivity_times_mean_free_path_1e-16_ohm_m2": 61.6, "lowest_plasma_frequency_eV": 1.25, "highest_plasma_frequency_eV": 1.69, "resistivity_times_mean_free_path_along_best_axis_1e-16_ohm_m2": 44.9, "resistivity_times_mean_free_path_along_worst_axis_1e-16_ohm_m2": 84.3, "spin_polarisation_of_current_percent": 4}, "structure": {"cell": {"a": 10.551, "b": 15.316, "c": 7.592, "beta": 121.41}, "sites": [["Ba", "8f", 0.1178, 0.173, 0.0869], ["Ba", "8f", 0.2102, 0.4372, 0.2891], ["Pd", "4e", 0, 1, 0.25], ["In", "4e", 0, 0.6351, 0.25]], "relaxed_in": "r²SCAN", "starting_structure": "a calculated one from the Alexandria database"}, "ground_state": {"method": "r²SCAN", "program": "dft", "energy_above_hull_meV_per_atom": 53, "magnetic_order": "ferromagnetic", "kind_of_order_is_decided_in_this_method": false}, "notes_on_the_results": {"notes": ["The plasma frequency is 1.69 eV at 14° from c, 1.33 at 14° from the normal to the bc plane and 1.25 along b, with a root mean square of 1.44.", "The resistivity times λ is 44.9 × 10⁻¹⁶ Ω m² at 17° from c, 68.6 at 17° from the normal to the bc plane and 84.3 along b, with a harmonic mean of 61.6.", "The mean plasma frequency is 1.03 eV for the majority spin and 1.00 eV for the minority spin, which add in squares. In these sums the two spins have 0.43 and 0.19 states per eV and atom, with root-mean-square velocities of 2.04 and 2.94 × 10⁵ m/s. With one relaxation time, the current's spin polarisation is 4%, in favour of the majority spin.", "The remaining notes are on the crystal's structure and ground state.", "DFT often gives a metal weak moments that the real one lacks, so this one's may not be real."]}, "run_times": {"this_property": ["r²SCAN single point with band energies, 5 runs (12 atoms, 160 k-points, spin-polarised): from 51 s (bands at 48 k-points) to 2.6 min (bands at 295 k-points) on 16 vCPUs (AMD EPYC), summing to 8.9 min.", "BoltzTraP2, band interpolation and Boltzmann transport, 3 runs (12 atoms, 15 bands): from 4 s (48 irreducible k-points) to 4 s (295 irreducible k-points) on 4 vCPUs (AMD EPYC), summing to 12 s.", "Together these used 2.4 vCPU-hours."]}}